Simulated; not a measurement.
{"film": "amorphous In–Ga–Zn oxide (In:Ga:Zn = 2:1:2)", "defect": "an added O₂ molecule", "series": "O₂ molecules in amorphous In–Ga–Zn oxide (In:Ga:Zn = 2:1:2), from site to site", "method": "Plane-wave PAW DFT in our DFT code, at the one k-point (¼, ¼, ¼) and at the film's own fixed lattice. r²SCAN found the structures, with the middle of a smooth cutoff at 330 eV in the searches and then at 540 eV. HSE06, DD-PBE0 and HISS are single points at those structures, at 510 eV. DD-PBE0 has 1/ε∞ = 0.265 of exact exchange, by the film's calculated ε∞, and HISS is a double range-separated hybrid. An even number of electrons was relaxed without spin, and then tested for a lower magnetic state in r²SCAN, but not in the hybrids. \"HSE06, relaxed\" is no single point, but has each structure converged again in HSE06. At each charge DFT relaxed starting structures about the site. Where a first round of those gave a form of the wanted sort, with an even number of electrons, a learned potential proposed more. The lowest form of that sort was taken, which needn't be the lowest in the cell. Where hops were searched, it then settled, step by step, into any lower minimum that it reaches with its charge kept, either over less than 0.2 eV or, if that minimum is no hop away, by a way no higher than its lowest hop. The film wasn't annealed about it. The two added O stay bonded: as a molecule at 0, a superoxide at −1 and a peroxide at −2. Unlike other even forms, the molecule was relaxed with spin, as a triplet, and has to keep at least 1.4 of its spin of 2 on its own atoms. Two separate added O may lie lower, and so may the charge −4, as two oxide ions. The first starts lay within about 3.5 Å of the chosen O, and were followed wherever they relaxed to. No dispersion correction was added, which would lower a molecule's energy in the film. Its turning and rattling are treated as harmonic vibrations, which is crude in a wide void. A formation energy has the Fermi level at the same method's conduction edge, counts O from ½O₂ at rest, and has Kumagai and Oba's correction for a charge's images. A level (q/q′) is the Fermi level at which those charges' lowest forms tie. Unless they say otherwise, levels are counted from the same method's conduction edge in the perfect cell, with its atoms at rest, so a positive one is in the band. The valence edge is that cell's highest filled level, and a level under it means that the holes would rather be in the band. Two charges' forms may lie at different places, and what is calculated from both then includes the energy of that move. The edges are from a 2×2×2 mesh through Γ. Electrons that spread over more than a quarter of the atoms are the band's, and give no value. Atoms' charges and spins, lengths and harmonic wavenumbers are r²SCAN's, the last with all but the defect's own atoms held. A free energy adds the ideal gases, those atoms' modes and an O₂'s spin states, less the chosen O's three modes for each O of the film that those atoms include or replace, and no other change in the film's vibrations or edges. To see whether the glass itself had relaxed, each of r²SCAN's forms was undone and relaxed, which can miss a gain. A form one hop away wasn't, and may include one. It's the end of a hop that was recorded, and others may end lower. In, Ga and Zn count as bonded to O, F or N within 2.65, 2.35 and 2.5 Å, and to Cl within 0.35 more. Two anions are bonded within 2.1 Å, or 2.3 with Cl. A metal's count of O leaves out an added O₂. Its bond to O is broken or made if it passes that length by 0.15 Å on both sides. Coordinates are in Å from the middle of the defect's anions, or from the O that has most of a lone hole, as are a form's distances to the chosen site and to other forms. The film's change leaves out any atom that is added or taken out, with its bonds.", "film's_making": "The film is modelled by 7 cubic, periodic and stoichiometric cells of 161 atoms, with no surface and no hydrogen of their own. A learned potential cooled each from a melt, at 10 K/ps from 1,900 to 700 K, at no pressure. 1 more of this film's cells was dropped for beginning to crystallise. r²SCAN relaxed the cells to zero pressure, though a cube keeps a shear stress of about 1 GPa, and aged them: it put a vacancy (neutral, and +2) or a proton at each O, or a hydride beside each metal atom, relaxed, undid that and relaxed again, and kept any form that was over 0.04 eV lower with no O–O or metal–metal bond. A wider search can still find lower ones. A sputtered or ALD film isn't made so, and its structure may differ.", "known_errors": "At 30 sites of ten such defects in three compositions, r²SCAN's search was repeated with up to twice the starts and other random shakes. Of their 55 forms, 51 kept their energy within 0.05 eV. The other four differed by 0.3 to 0.5 eV (20 to 35% of r²SCAN's mean gap), two each way, so a search can miss a lower form. In cells four times as large, relaxed again in r²SCAN at the lower cutoff and with no new search, 55 formation energies moved by 0.13 eV, and 39 levels by 0.12 (root mean squares; both about 9% of that gap). Those of charged added O, of two holes and of two trapped electrons moved by up to 0.5. At the same structures, 16 r²SCAN levels differed in VASP by 0.04 eV, and 47 formation energies by 0.08 (root mean squares; 3 and 6% of that gap). From each method's conduction edge, 27 two-electron levels of added O, and of N, F or Cl in an O's place, lay on average 0.60 eV higher in r²SCAN than in the RPA with G₀W₀'s edge, and 0.42 higher in HSE06 (20 and 14% of G₀W₀'s gap). DD-PBE0's and HISS's differed from the RPA's by 2 and 4% of it (root mean squares).", "lab_check": "No energy or level of this defect in an amorphous film was compared with a measurement, so those and their trends with composition are unchecked. We found no sound measured energy of a peroxide of In, Ga or Zn. In crystals, the enthalpies of making Li₂O₂, SrO₂ and BaO₂ from their metals' oxides and O₂ were compared with measured ones, at 298 K and with r²SCAN's harmonic modes. HSE06's were too high by 0.29 eV for each added O (a root mean square; 49% of their size), which misses our bar of 0.2 eV, DD-PBE0's by 49%, HISS's by 41% and r²SCAN's by 27%. HSE06's changes between metals were off by 17% of the measured changes, within our bar of 50%. HSE06's gap of amorphous InGaZnO₄ is 21% under measured ones, and DD-PBE0's and HISS's are 8 to 9% over.", "cell": {"atoms": "In28 Ga14 Zn28 O91", "side_Å": 12.76, "film's_density_g/cm³": 6.03}, "site": "cell 5, site 91, an O that was chosen beside its cell's widest void", "cell's_gap_eV": {"r²SCAN": 1.16, "HSE06": 2.26, "DD-PBE0": 3.1, "HISS": 3.17, "HSE06, relaxed": 2.3}, "calculated_static_permittivity_in_the_correction": 13.2, "charges": [{"charge": "0", "starting_structures": "28, of which 4 shared their charge with a band, or had another spin on the molecule", "it_is": "a triplet O₂ molecule", "bonds": ["O–O at 1.213 Å"], "its_anions": [{"atom": "O", "its_metals_(and_how_many_O_each_has)": "Zn at 2.36 Å (4 O)", "Bader_charge_e": -0.1, "spin": 0.86}, {"atom": "O", "its_metals_(and_how_many_O_each_has)": "none", "Bader_charge_e": -0.06, "spin": 0.9}], "from_the_chosen_site_Å": 2.48, "film's_change": {"furthest_move": "O by 0.29 Å"}, "its_own_atoms'_wavenumbers_cm⁻¹": [1500, 245, 222, 213, 152, 97], "formation_energy_eV": {"r²SCAN": 0.85, "HSE06": 1.39, "DD-PBE0": 1.37, "HISS": 1.34, "HSE06, relaxed": 1.37}, "to_add_for_a_free_energy_eV": {"against": "0.2 bar of O₂", "100 °C": 0.66, "250 °C": 0.9}}, {"charge": "−1", "starting_structures": "14", "it_is": "a superoxide ion", "bonds": ["O–O at 1.329 Å"], "its_anions": [{"atom": "O", "its_metals_(and_how_many_O_each_has)": "Zn at 2.47 Å (4 O)", "Bader_charge_e": -0.36, "spin": 0.51}, {"atom": "O", "its_metals_(and_how_many_O_each_has)": "Zn at 2.04 Å (4 O), Zn at 2.16 Å (4 O)", "Bader_charge_e": -0.46, "spin": 0.38}], "from_the_chosen_site_Å": 2.58, "film's_change": {"furthest_move": "O by 0.33 Å"}, "its_own_atoms'_wavenumbers_cm⁻¹": [1157, 428, 288, 264, 207, 182], "highest_filled_Kohn–Sham_level,_where_it's_over_the_valence_edge_and_lies_at_the_defect,_from_the_conduction_edge_eV": {"r²SCAN": -0.12, "HSE06": -1.34, "DD-PBE0": -2.2, "HISS": -2.38, "HSE06, relaxed": -1.2}, "formation_energy_eV": {"r²SCAN": 0.71, "HSE06": 1.02, "DD-PBE0": 0.64, "HISS": 0.55, "HSE06, relaxed": 0.97}, "of_which_the_images'_correction_in_r²SCAN_eV": 0.1, "to_add_for_a_free_energy_eV": {"against": "0.2 bar of O₂", "100 °C": 0.72}}, {"charge": "−2", "starting_structures": "49", "it_is": "a peroxide ion", "bonds": ["O–O at 1.462 Å"], "its_anions": [{"atom": "O", "its_metals_(and_how_many_O_each_has)": "Ga at 2.01 Å (4 O), Zn at 2.14 Å (4 O)", "Bader_charge_e": -0.7}, {"atom": "O", "its_metals_(and_how_many_O_each_has)": "Ga at 2.04 Å (4 O), In at 2.17 Å (5 O)", "Bader_charge_e": -0.73}], "from_the_chosen_site_Å": 2.33, "film's_change": {"furthest_move": "O by 1.19 Å", "move_over_0.5_Å": "2 O", "bonds_broken": "1 In–O", "bonds_made": "2 In–O"}, "its_own_atoms'_wavenumbers_cm⁻¹": [922, 477, 434, 368, 353, 229], "highest_filled_Kohn–Sham_level,_where_it's_over_the_valence_edge_and_lies_at_the_defect,_from_the_conduction_edge_eV": {"r²SCAN": -0.57, "HSE06": -1.67, "DD-PBE0": -2.51, "HSE06, relaxed": -1.65}, "formation_energy_eV": {"r²SCAN": 0.8, "HSE06": 0.84, "DD-PBE0": 0.09, "HISS": -0.11, "HSE06, relaxed": 0.77}, "of_which_the_images'_correction_in_r²SCAN_eV": 0.43, "to_add_for_a_free_energy_eV": {"against": "0.2 bar of O₂", "100 °C": 0.78}}], "between_the_charges'_forms_in_r²SCAN_Å": {"0 and −1": 0.3, "0 and −2": 4.0, "−1 and −2": 4.0}, "levels_from_the_conduction_edge_eV": {"(0/−2)": {"r²SCAN": -0.03, "HSE06": -0.28, "DD-PBE0": -0.64, "HISS": -0.72, "HSE06, relaxed": -0.3}, "(0/−1)": {"r²SCAN": -0.14, "HSE06": -0.37, "DD-PBE0": -0.73, "HISS": -0.78, "HSE06, relaxed": -0.4}, "(−1/−2)": {"r²SCAN": 0.09, "HSE06": -0.18, "DD-PBE0": -0.55, "HISS": -0.67, "HSE06, relaxed": -0.2}}, "correlation_energy_U,_the_second_electron's_level_less_the_first's_eV": {"r²SCAN": 0.23, "HSE06": 0.19, "DD-PBE0": 0.18, "HISS": 0.12, "HSE06, relaxed": 0.19}, "stablest_of_these_charges_at_the_conduction_edge,_before_any_hop": {"r²SCAN": "−1", "HSE06": "−2", "DD-PBE0": "−2", "HISS": "−2", "HSE06, relaxed": "−2"}, "those_methods_agree_on_it": false, "notes": ["At charge −1, in r²SCAN, the highest filled level lies over the conduction edge or within 0.3 eV of it, so in a larger cell the band may take its electrons."], "note_on_the_runs": "A run of rough relaxations has up to four, with the time of all and the steps of the longest.", "run_times": ["rough r²SCAN relaxations of a search, in our DFT code, 8 runs (161 to 163 atoms): 73 to 3,585 s each on 8 vCPUs (AMD EPYC, Intel Xeon).", "rough r²SCAN relaxations of a search, in our DFT code, 30 runs (161 to 163 atoms): 74 to 2,640 s each on 4 vCPUs (AMD EPYC, Intel Xeon).", "relaxations with a learned potential, and not DFT, 2 runs (163 atoms): 3 to 6 s each on one shared H100.", "r²SCAN relaxation and single point, in our DFT code (163 atoms): 470 s on 16 vCPUs (Intel Xeon).", "single points in HSE06, DD-PBE0, HISS, with the search for lower states, in our DFT code, 3 runs (163 atoms): 42 to 173 s each on one H100.", "HSE06 relaxation and single point, in our DFT code, 3 runs (163 atoms): 33 to 74 s each on one H100.", "r²SCAN force constants by finite differences, in our DFT code, 4 runs (161 to 163 atoms): 165 to 2,447 s each on 8 vCPUs (AMD EPYC, Intel Xeon).", "r²SCAN relaxation and single point, in our DFT code, 3 runs (161 to 163 atoms): 164 to 1,203 s each on 8 vCPUs (AMD EPYC, Intel Xeon).", "the molecule O₂ in each method, in our DFT code (2 atoms): 48 s on one H200.", "single points in HSE06, DD-PBE0, HISS, with the search for lower states, in our DFT code (161 atoms): 45 s on one H200.", "HSE06 relaxation and single point, in our DFT code (161 atoms): 20 s on one H200.", "single points in r²SCAN, HSE06, DD-PBE0, HISS, with the search for lower states, in our DFT code (161 atoms): 113 s on one H200.", "single points in HSE06, with the search for lower states, in our DFT code (161 atoms): 37 s on one H200."]}